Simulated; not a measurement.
{"formula": "Yb2CoH5", "space_group": "I4mm", "property": "magnetic ordering temperature, exchange couplings and magnons", "method": {"name": "r²SCAN linear response, with a classical Monte Carlo", "program": "The DFT code and UppASD 6.0.2"}, "notes": ["The spins are turned slightly, with all the electrons free to relax, and the energy is mapped on E = −Σ J e·e over pairs of unit vectors, so a positive J favours parallel spins.", "The response is on a k-mesh of 1,000 points, with 92 empty bands and a smearing of 0.1 eV.", "The Curie–Weiss temperature is much rougher than an ordering temperature, and can have the wrong sign where couplings compete.", "A coupling's neighbours are the number of such pairs that an atom of its first site has, on average.", "The values leave out spin–orbit coupling.", "The remaining notes are on the crystal's structure and ground state.", "r²SCAN binds trivalent Yb too weakly, by about 0.6 eV for each Yb atom beyond its usual error, and divalent YbCl₂ by 0.4, in our tests against measurement.", "r²SCAN puts the magnetic metals Cr, Fe and Co too low in energy beside many of their compounds, so this crystal's energy above the hull may be too high."], "caution": "Some of these results are doubtful; see the notes after them.", "values": {"curie_temperature_K": 40, "mean_field_temperature_K": 47, "curie_weiss_temperature_K": 47, "model_keeps_the_order": true, "magnon_bandwidth_meV": 105, "mean_spins_within_spheres_μB": {"Co": 0.32}, "chief_couplings": [{"pair": "Co–Co", "distance_Å": 4.84, "neighbours": 4, "J_meV": 1.46}, {"pair": "Co–Co", "distance_Å": 4.89, "neighbours": 8, "J_meV": 0.34}, {"pair": "Co–Co", "distance_Å": 6.85, "neighbours": 4, "J_meV": 0.37}, {"pair": "Co–Co", "distance_Å": 6.98, "neighbours": 2, "J_meV": 0.37}, {"pair": "Co–Co", "distance_Å": 8.41, "neighbours": 16, "J_meV": 0.03}, {"pair": "Co–Co", "distance_Å": 8.5, "neighbours": 8, "J_meV": 0.17}]}, "structure": {"cell": {"a": 4.842, "c": 6.984}, "sites": [["Yb", "4b", 0, 0.5, 0], ["Co", "2a", 0, 0, 0.2398], ["H", "2a", 0, 0, 0.0073], ["H", "8c", 0.2297, 0.2297, 0.2558]], "relaxed_in": "r²SCAN", "starting_structure": "a calculated one from the Alexandria database"}, "ground_state": {"method": "r²SCAN", "program": "dft", "energy_above_hull_meV_per_atom": 39, "magnetic_order": "ferrimagnetic"}, "notes_on_the_results": {"notes": ["In this calculation it is a metal. The moment on Yb (0.17 μB) counts as induced, and not as a spin.", "All of one atom's couplings add up to: Co +12.2 meV. The model fades them out between 7 and 14 Å, and each sum is of the faded ones, though the chief couplings are given whole.", "In the model this order is stable against every small turn, so no spiral, canting or other order lies lower.", "Moments this small change their size as they turn, which the model leaves out, so the temperatures may be wrong by a factor of two or more.", "The magnons are from linear spin-wave theory without anisotropy, and no stiffness is given for the long waves, since it would rest on the net moment, and these spins don't add up to the crystal's. The higher magnons would be broadened by the electrons' spin flips. The model holds these small moments at a fixed size, so its magnons may be far off.", "The remaining notes are on the crystal's structure and ground state.", "DFT often gives a metal weak moments that the real one lacks, so this one's may not be real.", "r²SCAN puts ytterbium's filled 4f states too high, which often closes a gap, and then makes its magnetic order unreliable. In that functional the crystal's electrons nearly fill whole bands, so the real one may well be a semiconductor.", "Spin–orbit coupling takes the ground state's density of states at the Fermi level from 0.57 to 0.13 per eV per atom. So large a change may come from a sharp peak, and is then unreliable."]}, "run_times": {"this_property": ["r²SCAN single point (8 atoms, 200 k-points, spin-polarised, light settings): 10 s on 4 vCPUs (Intel Xeon).", "r²SCAN single point with exchange couplings (8 atoms, 10×10×10 k-mesh, spin-polarised): 12 min on 16 vCPUs (Intel Xeon).", "UppASD, classical Heisenberg Monte Carlo temperature scan with the model's ground state and spin waves (1 spin and 70 couplings per cell, supercells of some thousands of spins): 30 s on 16 vCPUs (AMD EPYC).", "Together these used 3.2 vCPU-hours."]}}